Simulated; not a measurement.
{"formula": "Sr3CaO4", "space_group": "Cmmm", "property": "refractive index and optical absorption", "method": {"name": "r²SCAN by independent particles, moved to HSE06's gap, without excitons, local fields, phonons or spin–orbit coupling", "program": "dft", "known_error": "In our tests on 54 crystals with direct gaps over 1.2 eV, it missed the refractive index measured below the gap by 3% on average, while Abbe numbers were about a quarter too high, and absorption near the edge was often only half the measured."}, "notes": ["The onsets rest on HSE06's gap, which is too narrow in such oxides, and leave out excitons, which lower a real edge and so take back some of that error: little of it in MgO, and more than all of it in cubic Li₂O.", "The remaining notes are on the crystal's structure and ground state.", "The gap in r²SCAN is typically 20 to 30% too narrow, by our tests."], "caution": "The crystal's structure or ground state is in some doubt; see the notes after the results.", "values": {"refractive_index_at_long_wavelengths": 1.83, "electronic_permittivity": 3.33, "refractive_index_at_589_nm": 1.86, "birefringence_at_long_wavelengths": 0.0, "birefringence_at_589_nm": 0.0, "abbe_number": 38, "onset_of_direct_absorption_at_1_per_μm_eV": 4.92, "onset_above_band_gap_eV": 0.11, "onset_of_direct_absorption_at_10_per_μm_eV": 5.32, "direct_absorption_at_589_nm_per_μm": 0, "efficiency_of_an_ideal_solar_cell_0.5_μm_thick_by_direct_absorption_percent": 0.0}, "structure": {"cell": {"a": 7.18, "b": 10.144, "c": 3.587}, "sites": [["Sr", "2a", 0, 0, 0], ["Sr", "4f", 0.25, 0.25, 0.5], ["Ca", "2b", 0.5, 0, 0], ["O", "4h", 0.2591, 0, 0.5], ["O", "4i", 0, 0.2551, 0]], "relaxed_in": "r²SCAN", "starting_structure": "a calculated one from the Alexandria database"}, "ground_state": {"method": "r²SCAN", "program": "dft", "energy_above_hull_meV_per_atom": 27, "magnetic_order": "none"}, "notes_on_the_results": {"notes": ["Every transition is moved up by 1.03 eV, which makes the least direct gap 4.84 eV, as in HSE06. The band gap in HSE06 is 4.81 eV, and without phonons nothing is absorbed between the two.", "The transition across r²SCAN's least direct gap, at Γ, is weak: its Kane energy 2|p|²/m is 0.33 eV, as a mean over polarisations (0.39 along a, 0.00 along b and 0.59 along c). That is summed over the 3 transitions within about 0.03 eV of the lowest. The first transition at that point whose mean Kane energy is 1 eV or more lies 0.23 eV higher.", "The polarisations' onsets lie close together: their spread, from where one reaches 1 per μm to where all do, is 0.03 eV.", "Up to 12 eV, the mean ε₂, smoothed, has peaks of 3.8 at 9.4 eV and 4.1 at 10.5 eV.", "The remaining notes are on the crystal's structure and ground state.", "Learned potentials relaxed some other structures of this formula and put them higher, and DFT didn't calculate them, so one may still be lower."]}, "run_times": {"this_property": ["HSE06 single point with band energies, 2 runs (8 atoms, 54 k-points, bands at 1 k-point): 23 s each on 16 vCPUs (Intel Xeon).", "r²SCAN single point with independent-particle optics, 2 runs (8 atoms, 120 k-points): 5 s (1 k-point for the optics, 36 empty bands) and 73 s (48 empty bands) on 4 vCPUs (AMD EPYC).", "Together these used 17 vCPU-minutes."]}}